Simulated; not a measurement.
{"film": "amorphous Al–Sn–Zn oxide (Al:Sn:Zn = 1:2:4)", "defect": "one added H", "series": "Added H atoms in amorphous Al–Sn–Zn oxide (Al:Sn:Zn = 1:2:4), from site to site", "method": "Plane-wave PAW DFT in our DFT code, at the one k-point (¼, ¼, ¼) and at the film's own fixed lattice. r²SCAN found the structures, with the middle of a smooth cutoff at 330 eV in the searches and then at 540 eV. HSE06, DD-PBE0 and HISS are single points at those structures, at 510 eV. DD-PBE0 has 1/ε∞ = 0.287 of exact exchange, by the film's calculated ε∞, and HISS is a double range-separated hybrid. An even number of electrons was relaxed without spin, and then tested for a lower magnetic state in r²SCAN, but in the hybrids only at saddles with a narrow gap. \"HSE06, relaxed\" is no single point, but has each structure converged again in HSE06. At each charge DFT relaxed starting structures about the site, and for a full shell that stayed there a learned potential proposed more. The lowest form at the site was taken, which needn't be the lowest in the cell. Where hops were searched, it then settled, step by step, into any lower minimum that it reaches with its electrons kept, either over less than 0.2 eV or, if that minimum is no hop away, by a way no higher than its lowest hop. Values are for the settled form unless they say otherwise. H was searched throughout one sphere, of radius 3.5 Å about an O, so its forms lie at different places. At +1 it's a hydroxyl. At −1 it was searched as H⁻ on metal, and separately as a hydroxyl beside two electrons that metals trap within 4.2 Å of the H, and a level takes the lower of those in each method unless it says otherwise. That second search mostly began by drawing two metals together as the O between them made way, or by making room for a lone pair on any Sn, Sb or Ge. It had no learned potential, hops or settling, so how fast its form arises is unknown, and charge 0 wasn't started from it. A hop moves an O or H by over 1.5 Å to another site, or changes what an H is bonded to. It keeps any trapped electrons at every minimum and saddle on its way, and in r²SCAN has a barrier back of at least 0.15 eV. Its barrier is r²SCAN's highest saddle over the start, with no zero-point energy or correction for images. Where it has several, those within 0.1 eV of that one were tested too, and some lower ones, as where its prefactor is large. Its rate adds the waiting time over any of them that lengthens the wait by a quarter or more in some method. An untested one may still be the slowest. A rate is along that one way, and counts no time in any minimum but the start. A hop's end may fall further. A single hop may be undone, so these aren't the activation energies of diffusion. Climbing-image nudged elastic bands (NEBs) ran towards the likeliest neighbouring minima. A saddle was sought at each hump, and any that converged was relaxed down both sides, until saddles, or NEBs with no hump, joined the two ends, or a few rounds had run. The lowest hops found are given, with each sort of end in turn. Rates are from harmonic transition-state theory with quantum modes and no thermal expansion, times Skodje and Truhlar's tunnelling factor for a parabolic barrier. A prefactor is one saddle's rate divided by exp(−barrier/kT), so it includes the zero-point energy, which the barrier leaves out. Every method's rate has r²SCAN's prefactor, in which any other mode within 15 cm⁻¹ of zero counts as 15. The modes are the whole cell's, at the lower cutoff. Structures and charges are r²SCAN's. A metal counts as bonded to O and to H within 2.35 and 2.2 Å for Al, 2.6 and 2.35 Å for Sn and 2.5 and 2.25 Å for Zn. A bond to O is broken or made if it passes that by 0.15 Å on both sides. Coordinates are in Å from the O, the vacant site, the H or the middle of two H.", "film's_making": "The film is modelled by 6 cubic and periodic cells of 165 atoms, with no surface and no hydrogen of their own. They're fully oxidised (Al at +3, Sn at +4, Zn at +2), so no cation dopes them, and they have no carriers. A learned potential cooled each from a melt, at 30 K/ps from 1,900 to 700 K, at no pressure. Its cations began mixed at random, and cells so small can't show whether they would separate. r²SCAN relaxed the cells to zero pressure, though a cube keeps a shear stress, mostly of 1 to 2 GPa, and aged them: it put a vacancy (neutral, and +2) or a proton at each O, or a hydride beside each metal atom, relaxed, undid that and relaxed again, and kept forms that were over 0.04 eV lower with no O–O or metal–metal bond. A wider search can still find lower ones. A sputtered or ALD film isn't made so, and its structure may differ.", "known_errors": "A random sample of defects was repeated, across some tens of amorphous oxides of In or Sn with various other cations. At the same structures, 55 r²SCAN barriers differed in VASP by 0.04 eV (root mean square; 5% of their mean). Against the RPA at the same structures, 227 barriers differed by 14% of their mean in r²SCAN, 8% in HSE06, 7% in DD-PBE0 and 18% in HISS (root mean squares). On average r²SCAN's were 7% lower, and HISS's 7% higher. The following tests are of the same methods in amorphous In–Ga–Zn oxides, and not in this film. At 34 sites r²SCAN's search was repeated with twice the effort and another seed. Of their 50 lowest barriers, 37 stayed within 0.05 eV. The rest moved by a median of 24%, and three several-fold, mostly as the defect began in another form. At the full cutoff and with opposite finite differences, 12 hops' r²SCAN prefactors moved by 0.08 of a decade (root mean square; 20%), but the harmonic approximation itself wasn't tested. Converged again in cells eight times as large, in r²SCAN at the lower cutoff, 61 barriers moved by 0.10 eV (root mean square; 12% of their mean), and most where the defect rearranges the film widely. Nine more had saddles whose filled level lay over r²SCAN's conduction edge or within 0.3 eV of it, and at least four of those ionised. Even with their electrons kept at the defect, the nine fell by 25% on average (17% in HSE06 at those structures), and two by over 75%. ", "lab_check": "Nothing that this method gives for defects in this film has been checked against measurements. Against six measured amorphous oxides with Sn or Mg, HSE06's gaps were on average 31% too narrow, and HISS's and DD-PBE0's 12 and 15% off (root mean squares). What follows is of the same method in oxides of In, Ga and Zn alone. We found no measurement of single hops in a film, or of H⁻'s, so only H⁺'s long-range diffusion was tested. For H⁺ in crystalline In₂O₃, HSE06's diffusivity at 450 °C was 6 times the measured one, within our bar of 30 times, but its activation energy was 44% (0.21 eV) too high, which misses our bar of 25%. In amorphous InGaZnO₄, HSE06's diffusivity (a geometric mean of eight cells) was off from four measured ones by a factor of 12 (from the logarithms' root mean square), within the bar of 30, being about 12 times too low at 100 °C and 19 times too high at 400. Its activation energy was 54% (0.44 eV) over the slope through those four, which misses the bar of 25%, and the other methods' were 46 to 68% over. The search was widened after the first comparison, in which HSE06 had a factor of 14 and 61%. The four are from one study, by way of a later paper's figure, of films rich in H whose ratio we took to be 1:1:1, and don't lie on one line: deuterium's slope up to 200 °C is 0.89 eV, and H's from 300 °C is 1.29. In crystalline ZnO, where we set no bar as measured slopes disagree, HSE06's diffusivity at 300 °C was about 85 times two measured ones, which traps may lower. Models of films' anneals and transistors' drift that were built on like calculations have missed their tests against measurements.", "cell": {"atoms": "Al10 Sn20 Zn40 O95", "side_Å": 12.59, "film's_density_g/cm³": 5.56}, "site": "cell 4, site 123, an O that was chosen at random, apart from its cell's others", "charges": [{"charge": "+1", "start": {"hydrogen_is": "a hydroxyl", "hydrogen": [{"nearest_O_Å": 0.977, "next_O_Å": 2.06, "between_those_O_Å": 3.03, "nearest_O's_metals": "Al at 1.88 Å (5 O), Sn at 2.09 Å (6 O)", "Bader_charge_e": 0.6}]}, "search": "20 relaxations at neighbouring places, 30 NEBs and 30 saddles", "hops": [{"hop": "the proton moves to another O", "saddles_on_the_way": 1, "H_moves_Å": [2.44], "film's_change": {"furthest_move": "Zn by 0.56 Å", "move_over_0.5_Å": "1 Zn", "bonds_broken": "1 Zn–O"}, "saddle": {"its_unstable_mode_moves_most": "H", "hydrogen": [{"nearest_O_Å": 1.145, "next_O_Å": 1.32, "between_those_O_Å": 2.33, "nearest_O's_metals": "Al at 1.89 Å (5 O), Sn at 2.04 Å (6 O), Zn at 2.15 Å (4 O)", "Bader_charge_e": 0.61}], "atoms_within_3.5_Å_of_the_moving_H_xyz": "H 0.00 0.00 0.00; O -0.83 0.76 0.23; O 0.28 -1.29 0.13; Al -1.47 -0.94 0.76; Sn 2.24 -1.22 0.49; O 2.51 0.88 0.30; O -0.93 -0.67 2.49; Zn -0.76 1.27 2.31; Sn -1.37 2.07 -1.24; O 0.52 1.85 -2.05; O -0.29 -1.50 -2.64; Zn 2.10 2.25 -1.12; O -2.17 -2.48 -0.03; O -1.74 0.77 -2.70; O 2.65 -1.32 -1.48; O 1.91 -1.20 2.51; O -3.20 -0.41 1.06; Sn 0.14 0.41 -3.42", "imaginary_wavenumber_cm⁻¹": 826}, "end": {"hydrogen_is": "a hydroxyl", "hydrogen": [{"nearest_O_Å": 0.992, "next_O_Å": 1.71, "between_those_O_Å": 2.7, "nearest_O's_metals": "Al at 1.95 Å (5 O), Sn at 2.08 Å (6 O)", "Bader_charge_e": 0.61}]}, "end_over_the_start_eV": {"r²SCAN": -0.49, "HSE06": -0.54, "DD-PBE0": -0.55, "HISS": -0.59, "HSE06, relaxed": -0.54}, "barrier_eV": {"r²SCAN": 0.37, "HSE06": 0.33, "DD-PBE0": 0.34, "HISS": 0.37, "HSE06, relaxed": 0.33}, "barrier's_range_across_methods": {"eV": 0.04, "percent_of_their_mean": 11}, "repeats": [{"method": "Exact exchange with RPA correlation in our DFT code, on r²SCAN's orbitals, with a screening cutoff of 200 eV and at the same k-point and structures. The program warns of so coarse a mesh, but in one InGaZnO₄ cell a 2×2×2 one moved a level and two barriers by under 0.01 eV (about 1% of a barrier).", "barrier_eV": 0.4}], "zero-point_change_eV": -0.1, "rates": {"100 °C": {"prefactor_THz": 100.0, "log10_of_the_rate_per_second": {"r²SCAN": 9.0, "HSE06": 9.5, "DD-PBE0": 9.4, "HISS": 9.1, "HSE06, relaxed": 9.5}, "range_in_decades": 0.5, "H's_rate_over_D's": 4.0}, "250 °C": {"prefactor_THz": 34.0, "log10_of_the_rate_per_second": {"r²SCAN": 10.0, "HSE06": 10.3, "DD-PBE0": 10.3, "HISS": 10.0, "HSE06, relaxed": 10.3}, "range_in_decades": 0.4, "H's_rate_over_D's": 2.7}, "400 °C": {"prefactor_THz": 19.0, "log10_of_the_rate_per_second": {"r²SCAN": 10.5, "HSE06": 10.8, "DD-PBE0": 10.7, "HISS": 10.5, "HSE06, relaxed": 10.8}, "range_in_decades": 0.3, "H's_rate_over_D's": 2.2}}}, {"hop": "the proton moves to another O", "saddles_on_the_way": 3, "at_the_highest": "H turns on its O", "H_moves_Å": [3.17], "film's_change": {"furthest_move": "Zn by 0.98 Å", "move_over_0.5_Å": "2 Zn", "bonds_broken": "1 Sn–O and 3 Zn–O", "bonds_made": "1 Sn–O and 1 Zn–O"}, "saddle": {"its_unstable_mode_moves_most": "H", "hydrogen": [{"nearest_O_Å": 0.964, "next_O_Å": 2.29, "between_those_O_Å": 2.74, "nearest_O's_metals": "Sn at 2.08 Å (6 O), Sn at 2.20 Å (6 O)", "Bader_charge_e": 0.56}], "atoms_within_3.5_Å_of_the_moving_H_xyz": "H 0.00 0.00 0.00; O -0.22 -0.12 0.93; O 0.01 -2.08 -0.97; Zn -0.67 2.06 -1.00; O 2.21 0.46 -1.15; Sn -0.44 -2.31 0.98; Zn 1.07 -0.87 -2.16; Sn 0.35 1.37 2.26; O -1.97 0.94 -1.54; Zn 2.71 -0.20 0.68; O -0.34 2.76 0.80; O 1.85 -1.88 1.35; O 2.25 1.61 1.56; O -3.38 -0.13 0.71", "imaginary_wavenumber_cm⁻¹": 312}, "end": {"hydrogen_is": "a hydroxyl", "hydrogen": [{"nearest_O_Å": 0.98, "next_O_Å": 1.89, "between_those_O_Å": 2.8, "nearest_O's_metals": "Sn at 2.11 Å (6 O), Zn at 2.17 Å (4 O), Sn at 2.46 Å (6 O)", "Bader_charge_e": 0.59}]}, "end_over_the_start_eV": {"r²SCAN": 0.85, "HSE06": 0.83, "DD-PBE0": 0.85, "HISS": 0.9, "HSE06, relaxed": 0.83}, "barrier_eV": {"r²SCAN": 1.01, "HSE06": 1.02, "DD-PBE0": 1.04, "HISS": 1.09, "HSE06, relaxed": 1.02}, "barrier's_range_across_methods": {"eV": 0.08, "percent_of_their_mean": 8}, "zero-point_change_eV": -0.06, "other_saddles_that_slow_it": [{"over_r²SCAN's_highest_eV": {"r²SCAN": -0.01, "HSE06": -0.02, "DD-PBE0": -0.02, "HISS": -0.01}, "imaginary_wavenumber_cm⁻¹": 76, "zero-point_change_eV": -0.03, "prefactor_THz": {"100 °C": 140.0, "250 °C": 130.0, "400 °C": 130.0}}], "rates": {"100 °C": {"prefactor_THz": 800.0, "log10_of_the_rate_per_second": {"r²SCAN": 0.6, "HSE06": 0.5, "DD-PBE0": 0.3, "HISS": -0.6, "HSE06, relaxed": 0.6}, "range_in_decades": 1.2, "H's_rate_over_D's": 1.1}, "250 °C": {"prefactor_THz": 700.0, "log10_of_the_rate_per_second": {"r²SCAN": 4.4, "HSE06": 4.4, "DD-PBE0": 4.2, "HISS": 3.6, "HSE06, relaxed": 4.4}, "range_in_decades": 0.8, "H's_rate_over_D's": 1.1}, "400 °C": {"prefactor_THz": 670.0, "log10_of_the_rate_per_second": {"r²SCAN": 6.5, "HSE06": 6.5, "DD-PBE0": 6.4, "HISS": 5.9, "HSE06, relaxed": 6.6}, "range_in_decades": 0.7, "H's_rate_over_D's": 1.1}}, "notes": ["Its rates, and H's over D's (in r²SCAN), count the other saddle given too, while the barrier and the prefactor beside them are those of r²SCAN's highest alone. A height over it is from single points at both saddles, as the search left them, with spin tested only at a narrow gap. Relaxed HSE06 takes HSE06's."]}, {"hop": "the proton moves to another O", "saddles_on_the_way": 1, "H_moves_Å": [3.85], "film's_change": {"furthest_move": "Zn by 0.62 Å", "move_over_0.5_Å": "1 Zn", "bonds_broken": "2 Zn–O"}, "saddle": {"its_unstable_mode_moves_most": "H", "hydrogen": [{"nearest_O_Å": 1.148, "next_O_Å": 1.27, "between_those_O_Å": 2.38, "nearest_O's_metals": "Al at 1.81 Å (4 O), Sn at 2.06 Å (6 O), Zn at 2.23 Å (4 O)", "Bader_charge_e": 0.6}], "atoms_within_3.5_Å_of_the_moving_H_xyz": "H 0.00 0.00 0.00; O 1.08 0.28 -0.29; O -0.95 -0.59 0.61; Al 1.26 -1.46 0.19; O -1.03 1.88 -0.98; Sn -1.83 1.26 0.79; Zn 1.45 0.94 1.81; Sn 0.85 1.73 -1.73; O 1.45 -1.02 1.94; O -0.18 1.99 1.91; O 0.15 -2.77 -0.51; O 0.51 0.47 -3.22; O -3.41 0.07 0.23; Sn -2.74 -1.42 1.50", "imaginary_wavenumber_cm⁻¹": 535}, "end": {"hydrogen_is": "a hydroxyl", "hydrogen": [{"nearest_O_Å": 0.969, "next_O_Å": 2.37, "between_those_O_Å": 2.55, "nearest_O's_metals": "Al at 2.13 Å (5 O), Sn at 2.17 Å (6 O), Sn at 2.36 Å (6 O)", "Bader_charge_e": 0.56}]}, "end_over_the_start_eV": {"r²SCAN": 0.14, "HSE06": 0.15, "DD-PBE0": 0.15, "HISS": 0.17, "HSE06, relaxed": 0.14}, "barrier_eV": {"r²SCAN": 1.01, "HSE06": 0.97, "DD-PBE0": 0.97, "HISS": 1.01, "HSE06, relaxed": 0.97}, "barrier's_range_across_methods": {"eV": 0.05, "percent_of_their_mean": 5}, "zero-point_change_eV": -0.11, "rates": {"100 °C": {"prefactor_THz": 220.0, "log10_of_the_rate_per_second": {"r²SCAN": 0.6, "HSE06": 1.2, "DD-PBE0": 1.2, "HISS": 0.7, "HSE06, relaxed": 1.3}, "range_in_decades": 0.6, "H's_rate_over_D's": 3.4}, "250 °C": {"prefactor_THz": 85.0, "log10_of_the_rate_per_second": {"r²SCAN": 4.2, "HSE06": 4.6, "DD-PBE0": 4.6, "HISS": 4.2, "HSE06, relaxed": 4.6}, "range_in_decades": 0.4, "H's_rate_over_D's": 2.4}, "400 °C": {"prefactor_THz": 51.0, "log10_of_the_rate_per_second": {"r²SCAN": 6.1, "HSE06": 6.5, "DD-PBE0": 6.4, "HISS": 6.2, "HSE06, relaxed": 6.5}, "range_in_decades": 0.3, "H's_rate_over_D's": 2.0}}}]}, {"charge": "−1", "start": {"hydrogen_is": "H on metal", "hydrogen": [{"nearest_O_Å": 2.49, "its_metals": "Zn at 1.69 Å (4 O), Zn at 1.75 Å (4 O)", "Bader_charge_e": -0.44}]}, "search": "60 relaxations at neighbouring places, 22 NEBs and 23 saddles", "ionising": "It can give electrons to the conduction band, as it becomes a hydroxyl. In r²SCAN the lowest such way found has its top 1.14 eV over the start. That is only an upper bound, and has no rate, since the band lies well over its true edge at this k-point. That way is lower than any hop that was found at this charge, so in r²SCAN it would probably ionise first.", "hops": [{"hop": "H moves among the metals", "saddles_on_the_way": 1, "H_moves_Å": [4.48], "film's_change": {"furthest_move": "O by 0.81 Å", "move_over_0.5_Å": "1 O", "bonds_made": "2 Zn–O"}, "saddle": {"its_unstable_mode_moves_most": "H", "hydrogen": [{"nearest_O_Å": 2.18, "its_metals": "Zn at 1.57 Å (3 O), Zn at 1.67 Å (4 O)", "Bader_charge_e": -0.42}], "atoms_within_3.5_Å_of_the_moving_H_xyz": "H 0.00 0.00 0.00; Zn 1.57 -0.09 0.11; Zn -1.62 -0.31 -0.26; O -1.22 1.57 -0.89; Zn 0.22 2.30 0.36; O 1.22 -1.24 1.65; O -1.04 -2.43 -0.59; O -1.85 -0.94 1.76; O 2.02 1.86 -0.29; Zn 0.21 -2.71 0.83; Zn -0.05 1.80 -2.40; Zn -0.27 -0.86 2.96; O 2.79 -0.48 -1.30", "imaginary_wavenumber_cm⁻¹": 455}, "end": {"hydrogen_is": "H on metal", "hydrogen": [{"nearest_O_Å": 2.564, "its_metals": "Zn at 1.71 Å (4 O), Zn at 1.74 Å (4 O)", "Bader_charge_e": -0.44}]}, "end_over_the_start_eV": {"r²SCAN": 0.19, "HSE06": 0.21, "DD-PBE0": 0.23, "HISS": 0.3, "HSE06, relaxed": 0.22}, "barrier_eV": {"r²SCAN": 1.19, "HSE06": 1.25, "DD-PBE0": 1.27, "HISS": 1.34, "HSE06, relaxed": 1.25}, "barrier's_range_across_methods": {"eV": 0.14, "percent_of_their_mean": 12}, "repeats": [{"method": "Exact exchange with RPA correlation in our DFT code, on r²SCAN's orbitals, with a screening cutoff of 200 eV and at the same k-point and structures. The program warns of so coarse a mesh, but in one InGaZnO₄ cell a 2×2×2 one moved a level and two barriers by under 0.01 eV (about 1% of a barrier).", "barrier_eV": 1.32}], "zero-point_change_eV": -0.03, "rates": {"100 °C": {"prefactor_THz": 43.0, "log10_of_the_rate_per_second": {"r²SCAN": -2.4, "HSE06": -3.2, "DD-PBE0": -3.5, "HISS": -4.4, "HSE06, relaxed": -3.2}, "range_in_decades": 2.0, "H's_rate_over_D's": 1.3}, "250 °C": {"prefactor_THz": 44.0, "log10_of_the_rate_per_second": {"r²SCAN": 2.2, "HSE06": 1.6, "DD-PBE0": 1.4, "HISS": 0.8, "HSE06, relaxed": 1.6}, "range_in_decades": 1.4, "H's_rate_over_D's": 1.3}, "400 °C": {"prefactor_THz": 45.0, "log10_of_the_rate_per_second": {"r²SCAN": 4.7, "HSE06": 4.3, "DD-PBE0": 4.2, "HISS": 3.7, "HSE06, relaxed": 4.3}, "range_in_decades": 1.1, "H's_rate_over_D's": 1.3}}}, {"hop": "H moves among the metals", "saddles_on_the_way": 2, "H_moves_Å": [3.37], "film's_change": {"furthest_move": "O by 0.61 Å", "move_over_0.5_Å": "1 O", "bonds_broken": "1 Zn–O", "bonds_made": "1 Zn–O"}, "saddle": {"its_unstable_mode_moves_most": "H", "hydrogen": [{"nearest_O_Å": 1.979, "its_metals": "Zn at 1.56 Å (4 O), Sn at 2.05 Å (5 O)", "Bader_charge_e": -0.41}], "atoms_within_3.5_Å_of_the_moving_H_xyz": "H 0.00 0.00 0.00; Zn -1.50 0.44 -0.06; O 1.74 -0.70 -0.64; Sn 1.43 1.36 -0.57; Zn 0.12 -1.78 -1.41; O -0.50 1.85 -1.28; O -1.35 -1.04 1.59; Zn 1.68 -1.17 1.30; O 1.22 0.57 2.25; O -1.43 1.74 1.52; Sn -0.71 0.31 2.91; O -3.08 0.11 -0.96; O -0.96 -3.10 -0.33; O 1.41 3.11 0.44", "imaginary_wavenumber_cm⁻¹": 485}, "end": {"hydrogen_is": "H on metal", "hydrogen": [{"nearest_O_Å": 2.144, "its_metals": "Sn at 1.73 Å (5 O), Zn at 1.88 Å (4 O)", "Bader_charge_e": -0.41}]}, "end_over_the_start_eV": {"r²SCAN": 0.82, "HSE06": 0.69, "DD-PBE0": 0.67, "HISS": 0.63, "HSE06, relaxed": 0.69}, "barrier_eV": {"r²SCAN": 1.2, "HSE06": 1.13, "DD-PBE0": 1.14, "HISS": 1.18, "HSE06, relaxed": 1.14}, "barrier's_range_across_methods": {"eV": 0.07, "percent_of_their_mean": 6}, "zero-point_change_eV": 0.0, "rates": {"100 °C": {"prefactor_THz": 10.0, "log10_of_the_rate_per_second": {"r²SCAN": -3.2, "HSE06": -2.3, "DD-PBE0": -2.4, "HISS": -2.9, "HSE06, relaxed": -2.3}, "range_in_decades": 0.9, "H's_rate_over_D's": 1.3}, "250 °C": {"prefactor_THz": 12.0, "log10_of_the_rate_per_second": {"r²SCAN": 1.5, "HSE06": 2.2, "DD-PBE0": 2.1, "HISS": 1.8, "HSE06, relaxed": 2.1}, "range_in_decades": 0.7, "H's_rate_over_D's": 1.3}, "400 °C": {"prefactor_THz": 13.0, "log10_of_the_rate_per_second": {"r²SCAN": 4.1, "HSE06": 4.6, "DD-PBE0": 4.6, "HISS": 4.3, "HSE06, relaxed": 4.6}, "range_in_decades": 0.5, "H's_rate_over_D's": 1.3}}}]}], "note_on_the_runs": "A run of rough relaxations has up to four, with the time of all and the steps of the longest.", "run_times": ["rough r²SCAN relaxations of a search, in our DFT code, 22 runs (166 atoms): 174 to 1,588 s each on 4 vCPUs (AMD EPYC, Intel Xeon).", "rough r²SCAN bands, with their saddles and descents, in our DFT code, 52 runs (166 atoms): 332 to 6,562 s each on 4 vCPUs (AMD EPYC, Intel Xeon).", "r²SCAN saddle search and single point, in our DFT code, 6 runs (166 atoms): 183 to 739 s each on 8 vCPUs (AMD EPYC, Intel Xeon).", "single points in HSE06, DD-PBE0, HISS, with the search for lower states, in our DFT code, 10 runs (166 atoms): 37 to 79 s each on one H100.", "HSE06 saddle search and single point, in our DFT code, 5 runs (166 atoms): 26 to 40 s each on one H100.", "r²SCAN relaxation and single point, in our DFT code, 5 runs (166 atoms): 190 to 629 s each on 8 vCPUs (AMD EPYC, Intel Xeon).", "HSE06 relaxation and single point, in our DFT code, 5 runs (166 atoms): 22 to 36 s each on one H100.", "the whole cell's rough r²SCAN force constants, by finite differences, in our DFT code, 8 runs (166 atoms): 183 to 235 s each on one H100.", "single point with r²SCAN, then the RPA, in our DFT code, 4 runs (166 atoms): 79 to 82 s each on one H100.", "single points in r²SCAN, HSE06, DD-PBE0, HISS, with the search for lower states, in our DFT code, 2 runs (166 atoms): 43 to 59 s each on one H100."]}